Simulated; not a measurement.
{"formula": "BaRh2O6", "space_group": "P-31m", "property": "dielectric response", "method": {"name": "PBEsol+U (U = 3.5 eV on Rh) perturbation theory, at 0 K, in its magnetic order", "program": "dft", "known_error": "In our tests of PBEsol on magnetic insulators, nearly all with a U, the electronic permittivity was typically 17% above the measured one (17 crystals, whose mean errors ran from 5 to 40%), and the static one typically 15% off, mostly too high, and at worst by about 43% (19, many measured at room temperature), but no tested crystal had a moment on a 4d or 5d metal."}, "notes": ["HSE06, or a U, can also open a gap in a crystal that is really a metal, and an insulator's response then doesn't apply to it.", "The remaining notes are on the crystal's structure and ground state.", "Without a U, r²SCAN can turn an insulating oxide or halide with moments into a metal.", "r²SCAN can give a metal moments that are too large, or that the real one lacks, and can choose the wrong order."], "caution": "Some of these results are doubtful; see the notes after them.", "structure": {"cell": {"a": 5.231, "c": 5.592}, "sites": [["Ba", "1a", 0, 0, 0], ["Rh", "2d", "1/3", "2/3", 0.5], ["O", "6k", 0.3961, 0, 0.3056]], "relaxed_in": "r²SCAN", "starting_structure": "a calculated one from the Alexandria database"}, "values": {"static_permittivity": null, "electronic_permittivity": null, "ionic_permittivity": null, "refractive_index": null, "principal_refractive_indices": null, "birefringence": null, "reflectance_below_the_gap": null, "electronic_polarisability_Å3_per_formula_unit": null, "static_permittivity_tensor": null, "electronic_permittivity_tensor": null, "born_charges_e": null, "infrared_active_frequencies_cm-1": null, "permittivity_that_each_adds": null, "other_optical_frequencies_cm-1": null, "highest_polar_longitudinal_frequency_cm-1": null}, "ground_state": {"method": "r²SCAN", "program": "dft", "energy_above_hull_meV_per_atom": 38, "magnetic_order": "antiferromagnetic"}, "notes_on_the_results": {"notes": ["In r²SCAN the gap is under 0.3 eV, so the crystal was relaxed again in PBEsol+U, with a U of 3.5 eV on Rh. These results are for that crystal, and the structure that is given is the one from which it began. The new cell is 1.7% smaller, and its gap on the k-mesh is 0.16 eV.", "The numbers that follow are only as calculated, and are too unsure to count as results. In PBEsol+U the least direct gap is only 0.16 eV, under our limit of 0.3 eV, below which the response to a field may not be converged.", "The k-mesh may be coarse for the vibrations. It wasn't refined further, since a small error in their forces would change the static permittivity by under 4%.", "Electronic permittivity ε∞, with the ions held: 27.76 in the plane of a and b and 6.77 along c, with a mean of 20.76. Well below the gap and above the vibrations, the mean gives a refractive index of 4.557, and the birefringence is 2.666, with the lower index for a field along c. The least direct gap is only 0.16 eV in PBEsol+U, whose gaps are usually too narrow, so the electronic permittivity and the figures that grow with it may be too large. In our tests r²SCAN's ε∞ was 7% above measurement in GaAs, but 29% in Cu₂O, whose band edge has d states.", "Born charges in e, as means over directions: Ba +2.92 (principal values +2.37, +2.37 and +4.02), Rh +4.30 (principal values +1.84, +5.54 and +5.54), O −1.92 (principal values −3.48, −1.54 and −0.74).", "Static permittivity, with the ions free and the cell held: 35.0 in the plane of a and b and 13.1 along c, with a mean of 27.7. Of the 6.93 that the ions add to the mean permittivity, 2.05 comes from the vibration at 86 cm⁻¹ (kinetic energy 69% Ba and 22% Rh), 1.97 from that at 574 cm⁻¹ (85% O and 15% Rh) and 1.56 from that at 95 cm⁻¹ (61% Ba, 25% O and 15% Rh). The polar vibrations' mean frequency, weighted by what each adds and taken over inverse squares, is 122 cm⁻¹.", "Optical vibrations at Γ, without the longitudinal shift, in cm⁻¹: 86* (×2), 95*, 219 (×2), 220*, 222, 284* (×2), 286, 300 (×2), 447 (×2), 464* (×2), 552, 574* (×2), 575 (×2), 599*, 609, 646. Those marked * are infrared-active. The lowest optical vibration's kinetic energy is 69% Ba and 22% Rh, and the highest one's 100% O. With the field that a long polar wave brings, the polar vibrations reach 633 cm⁻¹ at most, so the highest frequency is still the 646 of one that isn't polar.", "The crystal has no gap in r²SCAN, and a separate run found one of 1.43 eV in HSE06.", "The remaining notes are on the crystal's structure and ground state.", "Against the structure on which the magnetic orders were first compared, the lowest one's relaxation shifts atoms by up to 0.07 Å.", "The ground state leaves out spin–orbit coupling, which is strong on Rh, and can change or remove the moments, and with them the order and any gap."]}, "run_times": {"this_property": ["PBEsol+U single point, 14 runs (18 atoms, spin-polarised): from 8 s (32 k-points, light settings) to 94 s (48 k-points) on 4 vCPUs (Intel Xeon), summing to 8.2 min.", "PBEsol+U search for the lowest filling of the orbitals, 2 runs (18 atoms, 12 k-points, spin-polarised, light settings): 8 to 68 s each on 4 vCPUs (Intel Xeon).", "PBEsol+U relaxation (18 atoms, 75 k-points, spin-polarised, 5 steps): 11 s on 16 vCPUs (Intel Xeon).", "PBEsol+U single point with band energies, 2 runs (18 atoms, 196 k-points, spin-polarised): 9 s (bands at 16 k-points) and 16 s (bands at 69 k-points) on 16 vCPUs (Intel Xeon).", "PBEsol+U single point with band energies (18 atoms, 196 k-points, bands at 6 k-points, spin-polarised): 37 s on 4 vCPUs (Intel Xeon).", "PBEsol+U DFPT Γ-point phonons, permittivity and Born charges with their ground state (18 atoms, 196 k-points, 500-point k-mesh for the density and further k-points of its own for the field's response, spin-polarised): 4.4 min on 32 vCPUs (Intel Xeon).", "Together these used 3.2 vCPU-hours."]}}